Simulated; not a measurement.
{"series": "Capture at the levels of Mg_Si in 3C-SiC", "what_changes": "the charge", "about": "These values are gathered from the members' own records, and the series may have further members that aren't given here. A pair of members is compared in the methods that have both. The methods disagree on it if two put it in opposite orders, each by more than any stated margin, and it's otherwise too close to tell if one is within that margin. Signs are counted likewise. A percentage is null where the mean size is within the margin. Agreement between methods doesn't show that they're right.", "quantities": [{"quantity": "the level above the valence band, in eV", "methods_and_checks": ["DFT, in supercells of 120 to 224 sites, with the screened hybrid HSE06, r²SCAN with 1/ε∞ of exact exchange (DD-r²SCAN), the middle-range hybrid HISS and plain r²SCAN. Each has its own band edges and its own curves, along the line between the two charges' minima. A small v is a vacancy. HSE06's levels passed their lab check, missing 55 measured ones, mostly in Si, Ge and GaN, by 0.13 eV on average (10% of the gap), while HISS's and r²SCAN's failed it. HSE06's differences within a host missed by 0.14 eV, nearly their own mean size, its only three in oxides were about 0.4 eV too shallow, and no gate oxide or silicon nitride was checked."], "members": [{"member": "(+1/0)", "HSE06": 0.47, "DD-r²SCAN": 0.6, "HISS": 0.68, "r²SCAN": 0.19}, {"member": "(0/-1)", "HSE06": 0.79, "DD-r²SCAN": 0.96, "HISS": 1.04, "r²SCAN": 0.55}, {"member": "(-1/-2)", "HSE06": 1.26, "DD-r²SCAN": 1.42, "HISS": 1.55, "r²SCAN": 0.96}], "agreement": {"margin": 0.03, "all methods": {"on_each_member's_sign": {"agree": 3, "disagree": 0}, "on_each_pair's_order": {"agree": 3, "disagree": 0}}, "DD-r²SCAN against HSE06": {"on_each_member's_sign": {"agree": 3, "disagree": 0}, "on_each_pair's_order": {"agree": 3, "disagree": 0}, "mean_difference": 0.153, "mean_absolute_difference_as_percent_of_the_mean_size": 18.3, "mean_absolute_difference_in_changes_between_members_as_percent_of_their_mean_size": 5.1}, "HISS against HSE06": {"on_each_member's_sign": {"agree": 3, "disagree": 0}, "on_each_pair's_order": {"agree": 3, "disagree": 0}, "mean_absolute_difference_as_percent_of_the_mean_size": 29.8, "mean_absolute_difference_in_changes_between_members_as_percent_of_their_mean_size": 10.1}, "r²SCAN against HSE06": {"on_each_member's_sign": {"agree": 3, "disagree": 0}, "on_each_pair's_order": {"agree": 3, "disagree": 0}, "mean_difference": -0.273, "mean_absolute_difference_as_percent_of_the_mean_size": 32.5, "mean_absolute_difference_in_changes_between_members_as_percent_of_their_mean_size": 7.6}}}, {"quantity": "the mean of the two charges' relaxation energies, in eV", "methods_and_checks": ["DFT, in supercells of 120 to 224 sites, with the screened hybrid HSE06, r²SCAN with 1/ε∞ of exact exchange (DD-r²SCAN), the middle-range hybrid HISS and plain r²SCAN. Each has its own band edges and its own curves, along the line between the two charges' minima. A small v is a vacancy. These missed their lab check: 20 in HSE06, mostly in GaN, were too large by 0.17 eV on average (53% of their mean), as an offset and not a factor, though changes within a host were good to 28%."], "members": [{"member": "(+1/0)", "DD-r²SCAN": 0.35, "HISS": 0.44, "r²SCAN": 0.21}, {"member": "(0/-1)", "HSE06": 0.34, "DD-r²SCAN": 0.35, "HISS": 0.44}, {"member": "(-1/-2)", "note": "r²SCAN's rests on an extended curve.", "HSE06": 0.4, "DD-r²SCAN": 0.42, "HISS": 0.51, "r²SCAN": 0.34}]}, {"quantity": "the classical barrier to capturing an electron, in eV, where the level is in the gap and the curves give one under 2.5"}, {"quantity": "the classical barrier to capturing a hole, in eV, where the level is in the gap and the curves give one under 2.5", "methods_and_checks": ["DFT, in supercells of 120 to 224 sites, with the screened hybrid HSE06, r²SCAN with 1/ε∞ of exact exchange (DD-r²SCAN), the middle-range hybrid HISS and plain r²SCAN. Each has its own band edges and its own curves, along the line between the two charges' minima. A small v is a vacancy. These missed their lab check: half of 16 in HSE06 were 0.12 to 2.3 eV where the measured activation energy is under 0.09, so a high one doesn't show that the real capture is slow."], "members": [{"member": "(+1/0)", "note": "HSE06's and DD-r²SCAN's rest on an extended curve.", "HSE06": 0.02, "DD-r²SCAN": 0.07, "HISS": 0.06, "r²SCAN": 0.0}, {"member": "(0/-1)", "note": "HSE06's, DD-r²SCAN's, HISS's and r²SCAN's rest on an extended curve."}, {"member": "(-1/-2)", "note": "HSE06's, DD-r²SCAN's, HISS's and r²SCAN's rest on an extended curve."}]}]}